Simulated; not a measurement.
{"formula": "DyNiSb", "space_group": "F-43m", "property": "each d shell's own U and V, and the gap and moments with them", "method": {"name": "linear response for U and V in r²SCAN, starting from the crystal as relaxed in r²SCAN", "program": "dft", "settings": {"element": "Ni"}, "run_in": "r²SCAN+U+V", "as_run": ["Linear response in the DFT code, in r²SCAN, gives this crystal no U. Ni has a full d shell, with every orbital at least 89% filled, and a full shell barely responds to a shift of its levels, so that a U from it would mean nothing."], "in_general": "U, the repulsion within a d shell, and V, that with the ligands' p shells, come from their occupations' response to shifted levels, self-consistently in r²SCAN, on the ground state's structure and magnetic order. A U belongs to its functional and orbitals, here the 2+ ions'. Gaps missed measured ones by 0.4 eV on average in chlorides, bromides and chalcogenides, and 1 in oxides. MnF₂'s is over 3 eV too narrow. The DFT code calculates the states, their responses and each U and V. Our own scripts take means, gaps and orbitals' shares from its outputs, and the middle of any V that it gives only as a range.", "caveats": ["Our PAW files hold the 4f electrons of Dy in the core, as those of a trivalent ion, so its 4f moments and levels are left out unless a method treats that shell by name."]}, "values": {"mean_U_by_linear_response_in_r²SCAN_in_eV": null, "mean_V_to_the_ligands_by_linear_response_in_r²SCAN_in_eV": null, "band_gap_by_r²SCAN+U+V_in_eV": null, "band_gap_by_r²SCAN+U_with_its_own_U_and_no_V_in_eV": null, "largest_moment_of_an_atom_by_r²SCAN+U+V_in_μB": null}, "structure": {"cell": {"a": 6.309}, "sites": [["Dy", "4a", 0, 0, 0], ["Ni", "4c", 0.25, 0.25, 0.25], ["Sb", "4b", 0.5, 0.5, 0.5]], "relaxed_in": "r²SCAN", "starting_structure": "a measured one from the Crystallography Open Database"}, "notes_on_the_results": {"notes": ["Linear response in the DFT code, in r²SCAN, gives this crystal no U. Ni has a full d shell, with every orbital at least 89% filled, and a full shell barely responds to a shift of its levels, so that a U from it would mean nothing."]}, "run_times": {"this_calculation": ["r²SCAN+U+V ground state (3 atoms, 3×3×3 k-mesh): 2 s on 4 vCPUs (Intel Xeon)."]}}